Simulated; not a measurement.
{"material": "amorphous Ta₉₀Nb₁₀ oxide", "family": "optical oxide films and glasses", "design": {"base": "Ta", "second": "Nb", "second_percent": 10, "third": null, "third_percent": 0, "fourth": null, "fourth_percent": 0}, "nominal_atomic_percent": {"Nb": 2.86, "O": 71.43, "Ta": 25.71}, "method": "One cell of this glass, which learned potentials quenched from the melt and DFT then relaxed. One cell's values scatter about the glass's. Springs kept the hot anions from pairing. So fast a quench leaves more disorder than a real glass has, and the composition may really crystallise or unmix. VASP then calculated the cells in r²SCAN+rVV10 at one k-point, without spin. A cell counts as relaxed if no force is over 0.15 eV/Å. A learned potential proposes how the ions follow a strain or a field, and directions in which it slides are pinned. That can leave one cell's modulus a fifth too high. The moduli are Voigt's averages, an upper bound. Neighbours are counted within 1.32 times the cation's usual distance to its three nearest anions, and their means are over the cations. The mean bond length averages each kind of bond's median. The formation energy is from the elements' crystals and molecules, whose runs had their own cutoff and k-meshes, with no correction. The electrons' responses are plain r²SCAN's. The spectrum is of independent electrons on a finer mesh, with the empty bands raised by HSE06's shift. Tauc's line is fitted where α is 30,000 to 200,000 per cm, and no gap is given where it ends well below the cells' lowest transitions. The index is at 633 nm, from ε∞ in a finite field, with that spectrum's dispersion.", "check_against_measurements": {"summary": "Against measurements on dense films and bulk glasses of oxides and oxynitrides, this method's mean error, and its root-mean-square error in a change, were: density 1% low and 5% (45 cases); Young's modulus 18% low and 21% (29 cases); index 1% high and 3% (34 cases); dielectric constant κ 3% low and 37% (76 cases); Tauc gap 13% low and 23% (31 cases, and 1 with no value). Over amorphous materials of all sorts, they were 1% high and 2% for 50 bond lengths, and 1% high and 13% for 53 coordination numbers. No formation energy or thermal conductivity was compared.", "properties": {"density": {"bar": "met", "least_change_taken_as_resolved": "12%"}, "Young's modulus": {"bar": "missed, with an error in a change of 21% (23% among films), against a bar of 11% and 64% for predicting no change", "least_change_taken_as_resolved": "26%"}, "refractive index": {"bar": "missed, with an error in a change of 4.1% among films, against a bar of 3.5% and 19% for predicting no change", "least_change_taken_as_resolved": "7%"}, "dielectric constant κ": {"bar": "missed, with an error in a change of 37% (45% among films), against a bar of 15% and 90% for predicting no change", "least_change_taken_as_resolved": "57%"}, "Tauc gap": {"bar": "missed, with an error in a change of 23%, against a bar of 9% and 39% for predicting no change", "least_change_taken_as_resolved": "26%"}, "mean bond length": {"bar": "missed, with an error in a change of 2.7% among films, against a bar of 2% and 22% for predicting no change", "least_change_taken_as_resolved": "4%"}, "mean coordination number": {"bar": "missed, with an error in a change of 13% (15% among films), against a bar of 10% and 69% for predicting no change", "least_change_taken_as_resolved": "17%"}}}, "atoms_in_the_cell": {"Nb": 2, "O": 70, "Ta": 26}, "density_g_per_cm3": 7.19, "youngs_modulus_gpa": 86.211, "mean_coordination": 5.643, "mean_bond_length_angstrom": 1.961, "formation_energy_ev_per_atom": -3.015, "static_dielectric_constant": 18.42, "refractive_index": 2.101, "tauc_gap_ev": 4.629, "bulk_modulus_gpa": 67.847, "shear_modulus_gpa": 33.461, "electronic_dielectric_constant": 4.229, "hse06_gap_between_levels_at_gamma_ev": 4.497, "failures": [], "structure_from_the_learned_potential": {"cubic_cell_side_angstrom": 11.202, "positions_angstrom": {"Nb": [[5.054, 3.295, 0.74], [0.214, 10.364, 2.454]], "O": [[4.228, 1.658, 11.17], [9.693, 10.45, 1.474], [1.229, 5.269, 2.775], [8.718, 8.844, 3.572], [7.431, 0.016, 3.462], [7.261, 5.873, 8.117], [10.144, 7.319, 10.096], [2.744, 4.399, 8.937], [4.647, 5.401, 7.45], [10.855, 9.735, 8.52], [1.472, 2.45, 4.188], [8.577, 5.411, 1.955], [4.101, 2.343, 7.58], [0.113, 9.289, 3.916], [10.494, 6.939, 1.887], [5.957, 9.05, 2.357], [2.067, 5.552, 5.877], [3.244, 3.839, 2.705], [3.51, 6.218, 3.536], [10.506, 4.77, 0.272], [6.02, 4.494, 1.862], [2.351, 1.161, 9.424], [10.304, 1.077, 7.956], [1.858, 0.032, 2.904], [1.133, 9.384, 1.108], [8.869, 11.037, 9.811], [2.639, 10.305, 5.621], [3.037, 7.795, 7.158], [4.149, 7.11, 1.274], [3.649, 7.085, 9.851], [5.307, 10.849, 6.506], [4.598, 0.398, 3.814], [0.15, 4.471, 4.772], [8.055, 5.509, 10.557], [6.561, 3.214, 7.756], [0.385, 3.077, 9.283], [8.459, 2.439, 11.172], [10.744, 1.516, 0.344], [10.825, 6.848, 4.579], [5.63, 1.958, 2.039], [1.129, 6.361, 8.208], [4.401, 8.792, 4.668], [5.597, 0.557, 9.139], [1.757, 6.688, 0.678], [6.308, 6.667, 3.415], [8.882, 5.269, 4.315], [7.298, 11.047, 0.862], [7.437, 3.002, 3.592], [9.111, 3.42, 8.97], [9.845, 2.451, 5.764], [3.732, 3.685, 5.331], [8.176, 8.141, 0.909], [7.764, 0.566, 7.346], [3.795, 9.9, 11.082], [3.606, 4.453, 0.33], [10.83, 7.743, 6.845], [6.037, 3.665, 10.354], [3.245, 9.003, 2.437], [6.319, 4.83, 5.184], [1.167, 2.776, 6.913], [1.591, 8.536, 9.921], [10.34, 4.827, 7.186], [3.552, 10.237, 8.374], [8.247, 7.599, 5.803], [9.632, 10.084, 6.084], [10.563, 0.74, 3.413], [5.614, 8.281, 7.118], [10.275, 3.484, 2.68], [5.907, 2.073, 5.561], [8.18, 8.949, 8.263]], "Ta": [[10.376, 5.427, 3.085], [2.657, 8.375, 0.41], [3.148, 6.271, 8.343], [3.266, 10.377, 3.83], [9.307, 10.674, 7.903], [3.935, 0.212, 9.996], [10.275, 3.151, 10.704], [7.229, 4.924, 3.391], [0.283, 5.962, 6.245], [6.302, 1.459, 3.687], [8.921, 0.599, 0.234], [9.828, 8.535, 5.04], [9.21, 6.637, 0.504], [6.012, 1.118, 7.35], [5.256, 3.962, 6.38], [3.939, 9.412, 6.778], [2.407, 2.702, 8.345], [7.289, 7.627, 7.366], [2.231, 4.216, 4.278], [2.91, 5.57, 1.709], [7.412, 4.333, 9.254], [4.739, 7.655, 3.149], [10.525, 2.902, 7.501], [10.795, 2.418, 4.112], [7.658, 9.647, 2.144], [0.182, 7.986, 8.894]]}}, "structure_relaxed_by_dft": {"cubic_cell_side_angstrom": 11.155, "positions_angstrom": {"Nb": [[4.806, 3.32, 0.954], [0.109, 10.43, 2.564]], "O": [[4.087, 1.716, 0.027], [9.556, 10.505, 1.533], [1.256, 5.174, 2.634], [8.62, 8.722, 3.548], [7.427, 11.128, 3.446], [7.154, 5.768, 8.256], [10.179, 7.32, 10.032], [2.76, 4.31, 8.768], [4.678, 5.36, 7.224], [10.866, 9.689, 8.468], [1.602, 2.526, 4.044], [8.58, 5.416, 1.941], [4.07, 2.276, 7.41], [0.039, 9.304, 3.973], [10.46, 6.985, 1.867], [5.885, 8.979, 2.372], [2.188, 5.436, 5.863], [3.375, 3.814, 2.446], [3.456, 6.107, 3.474], [10.532, 4.804, 0.263], [6.005, 4.487, 1.866], [2.326, 1.088, 9.329], [10.245, 1.028, 7.833], [1.807, 0.074, 2.972], [1.009, 9.509, 1.112], [8.887, 10.983, 9.821], [2.621, 10.324, 5.713], [2.866, 7.788, 7.089], [4.07, 7.189, 1.271], [3.85, 6.891, 9.602], [5.302, 10.754, 6.524], [4.598, 0.365, 3.862], [0.275, 4.494, 4.71], [8.087, 5.421, 10.573], [6.51, 3.148, 7.809], [0.397, 3.037, 9.212], [8.313, 2.525, 10.944], [10.573, 1.611, 0.401], [10.867, 6.834, 4.539], [5.555, 1.932, 2.08], [1.134, 6.27, 8.171], [4.333, 8.734, 4.703], [5.568, 0.614, 9.197], [1.67, 6.782, 0.609], [6.221, 6.589, 3.473], [8.925, 5.266, 4.29], [7.176, 10.994, 0.834], [7.435, 2.968, 3.518], [9.101, 3.424, 8.865], [9.771, 2.539, 5.681], [3.928, 3.655, 5.055], [8.133, 8.126, 0.853], [7.729, 0.523, 7.418], [3.753, 9.927, 0.034], [3.501, 4.567, 0.141], [10.839, 7.711, 6.805], [5.866, 3.696, 10.45], [3.078, 8.944, 2.56], [6.517, 4.757, 5.22], [1.123, 2.698, 6.802], [1.701, 8.543, 9.879], [10.338, 4.816, 7.074], [3.621, 10.118, 8.461], [8.206, 7.45, 5.876], [9.49, 9.968, 6.07], [10.497, 0.814, 3.482], [5.54, 8.159, 7.132], [10.262, 3.487, 2.657], [6.017, 2.006, 5.569], [8.126, 8.849, 8.282]], "Ta": [[10.377, 5.447, 3.033], [2.508, 8.521, 0.538], [3.193, 6.16, 8.154], [3.199, 10.36, 3.912], [9.26, 10.552, 7.904], [3.9, 0.236, 10.025], [10.227, 3.209, 10.6], [7.252, 4.894, 3.356], [0.372, 5.934, 6.221], [6.305, 1.41, 3.698], [8.769, 0.676, 0.24], [9.712, 8.409, 5.049], [9.21, 6.633, 0.447], [5.979, 1.075, 7.382], [5.346, 3.877, 6.293], [3.915, 9.337, 6.821], [2.382, 2.617, 8.215], [7.21, 7.485, 7.44], [2.37, 4.293, 4.169], [2.863, 5.628, 1.521], [7.295, 4.178, 9.391], [4.682, 7.614, 3.175], [10.425, 2.866, 7.441], [10.859, 2.518, 4.113], [7.602, 9.575, 2.111], [0.296, 7.95, 8.833]]}}, "run_times": ["melt and quench on the learned potential PET-MAD-S 1.6 (with VASP's single points, to correct its pressure), 6 runs (98 atoms): 4,353 to 10,570 s each on 4 vCPUs (AMD EPYC, Intel Xeon).", "r²SCAN+rVV10 relaxation in VASP, 6 runs (98 atoms): 650 to 1,570 s each on 16 vCPUs (AMD EPYC, Intel Xeon).", "r²SCAN response to a field in VASP, 4 runs (98 atoms): 1,392 to 4,024 s each on 16 vCPUs (AMD EPYC, Intel Xeon).", "r²SCAN+rVV10 force constants in VASP, 4 runs (98 atoms): 490 to 1,054 s each on 16 vCPUs (AMD EPYC, Intel Xeon).", "r²SCAN+rVV10 elastic constants in VASP, 6 runs (98 atoms): 832 to 1,708 s each on 16 vCPUs (AMD EPYC, Intel Xeon).", "HSE06 levels in VASP, 4 runs (98 atoms): 247 to 406 s each on 16 vCPUs (AMD EPYC, Intel Xeon).", "r²SCAN optical spectrum in VASP, 4 runs (98 atoms): 523 to 1,354 s each on 16 vCPUs (AMD EPYC, Intel Xeon)."]}